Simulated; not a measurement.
{"material": "amorphous Mg₀.₉Er₀.₁O₁.₀₅ on Si", "family": "amorphous insulators on silicon, germanium and other cubic channels", "design": {"channel": "Si", "host": "Mg", "guest": "Er", "share": 0.1, "nitrogen": 0}, "what": "one periodic stack of amorphous Mg₀.₉Er₀.₁O₁.₀₅ and Si(001), with two interfaces", "formula": "Er6Mg58O83Si88", "method": "A stack is periodic, with two abrupt interfaces on Si(001), and has no native oxide, interlayer, hydrogen or fixed charge. The insulator has just enough extra anions to take the electrons of the faces' cut bonds. The insulator was melted and quenched between the faces by the learned potential PET-MAD, with every mass set to 25 u, under restraints that keep the channel whole, its back bonds free of anions, the anions apart and the film unpolarised. Then r²SCAN relaxed it for up to about eight steps at one k-point, with the channel's inner planes held, and lined up the two sides by the potentials at their atoms. The insulator's edges are medians over 6 cells of the glass alone, which PET-MAD quenched and r²SCAN relaxed. They are from PBE0 with 1/ε∞ of exact exchange, in one snapshot of PET-MAD's zero-point and 300 K vibrations. The channel's edges are HSE06's at r²SCAN's lattice, with the valence edge raised as spin–orbit coupling raises r²SCAN's. The code is our DFT code, but for the channel's lattice and spin–orbit shift and the glass's ε∞, which are VASP's.", "check_against_measurements": {"summary": "This method failed its check, against internal photoemission from one group on 12 channels and photoemission from seven groups on silicon. Between channels, a change in the insulator's conduction edge over the channel's valence edge was 0.68 eV off (root mean square), where 0.5 was allowed and predicting no change gives 0.70. A change of insulator was 0.69 eV off for electrons, against 0.64, and 0.87 for holes, against 0.92. Without silica, both were about twice as far off as predicting no change. Against internal photoemission, the conduction edges of insulators other than silica lay 0.5 eV too low on silicon, on average, and 0.5 eV too high on germanium. Barriers for holes were 0.7 eV too high on average, and Al₂O₃'s and HfO₂'s on silicon 0.9 to 2.3 eV too high. Nine of the alloy channels weren't compared, SiGe among them. The channel's gap, which the barrier for electrons subtracts, is unchecked, as are the density, the permittivity and the bonds.", "properties": {}}, "known_limit": "Where our DFT code holds a lanthanide's 4f shell in the core, it uses pslibrary's PAW files with an added f projector. That projector was set by agreement with VASP, so a repeat in VASP isn't wholly independent.", "caveats": ["The potential feels no long-range field, and it sets where the ions near the interface end up, and so the interface's dipole. Melting eight pairs again in r²SCAN moved their mean barriers by up to 0.7 eV, and the standard errors leave that out.", "A stack has a gap if r²SCAN gives it over 0.3 eV at its one k-point. The others are averaged in, and the mean is unsound if they are the majority.", "The learned potential treated Er as Y. DFT has Er with its 4f shell in the core, so the edges leave out any 4f levels.", "By our own rule, a cell is partly crystallised if its cations' strongest Bragg peak is over half a perfect crystal's. Glassy ones have 0.15 to 0.4 of it, and some lie between.", "The hybrid's gaps of these glasses can miss those of real films by about 2 eV either way. Silica's is 9.9 eV against a measured 8.9 (Afanas'ev and Stesmans, 2000)."], "against_photoemission": "This very pair wasn't compared. In the check's MgO on Si, the insulator's conduction edge over the channel's valence edge is 0.80 eV below one group's measured value, and the barrier for holes is 0.31 eV above what follows from that group's gap of the insulator. This design may miss by another amount.", "this_stack": {"electron_barrier_ev": 1.08, "hole_barrier_ev": 3.534, "r2scan_gap_at_one_k_point_ev": 1.189}, "mean_of_all_stacks": {"electron_barrier_ev": 1.345, "hole_barrier_ev": 3.266, "percent_with_a_gap": 100.0}, "partly_crystallised": false, "strongest_bragg_peak_of_the_cations": 0.249, "mean_atom_of_the_channel_faces": {"bonds_to_insulator_anions": 2.0, "bonds_to_insulator_cations": 0.062, "bonds_along_the_face": 0.0, "share_with_under_four_bonds": 0.0}, "largest_force_left_ev_angstrom": 0.036, "quench_ps": 13.8, "structure_from_learned_potential": {"lattice_angstrom": [[10.88, 0.0, 0.0], [0.0, 10.88, 0.0], [0.0, 0.0, 31.275]], "sites_fractional": [["Si", 0.0288, 0.0298, 0.4293], ["Si", 0.229, 0.2403, 0.432], ["Si", 0.9575, 0.491, 0.4339], ["Si", 0.267, 0.773, 0.4372], ["Si", 0.4719, 0.9837, 0.4347], ["Si", 0.7728, 0.2581, 0.4342], ["Si", 0.5301, 0.505, 0.4435], ["Si", 0.7244, 0.7285, 0.4387], ["Si", 0.1189, 0.3879, 0.3935], ["Si", 0.3702, 0.126, 0.3903], ["Si", 0.1305, 0.8753, 0.3906], ["Si", 0.3815, 0.6216, 0.3985], ["Si", 0.6239, 0.3691, 0.3939], ["Si", 0.8791, 0.126, 0.3879], ["Si", 0.6184, 0.8726, 0.3946], ["Si", 0.8636, 0.6331, 0.3897], ["Si", 0.0028, 0.2568, 0.3471], ["Si", 0.2497, 0.0007, 0.3463], ["Si", 0.9995, 0.7521, 0.3483], ["Si", 0.2542, 0.5037, 0.3508], ["Si", 0.499, 0.2499, 0.3486], ["Si", 0.748, 0.9952, 0.3493], ["Si", 0.4988, 0.7456, 0.3498], ["Si", 0.745, 0.4974, 0.348], ["Si", 0.125, 0.125, 0.3044], ["Si", 0.375, 0.375, 0.3044], ["Si", 0.125, 0.625, 0.3044], ["Si", 0.375, 0.875, 0.3044], ["Si", 0.625, 0.125, 0.3044], ["Si", 0.875, 0.375, 0.3044], ["Si", 0.625, 0.625, 0.3044], ["Si", 0.875, 0.875, 0.3044], ["Si", 0.0, 0.0, 0.2609], ["Si", 0.25, 0.25, 0.2609], ["Si", 0.0, 0.5, 0.2609], ["Si", 0.25, 0.75, 0.2609], ["Si", 0.5, 0.0, 0.2609], ["Si", 0.75, 0.25, 0.2609], ["Si", 0.5, 0.5, 0.2609], ["Si", 0.75, 0.75, 0.2609], ["Si", 0.125, 0.375, 0.2174], ["Si", 0.375, 0.125, 0.2174], ["Si", 0.125, 0.875, 0.2174], ["Si", 0.375, 0.625, 0.2174], ["Si", 0.625, 0.375, 0.2174], ["Si", 0.875, 0.125, 0.2174], ["Si", 0.625, 0.875, 0.2174], ["Si", 0.875, 0.625, 0.2174], ["Si", 0.0, 0.25, 0.1739], ["Si", 0.25, 0.0, 0.1739], ["Si", 0.0, 0.75, 0.1739], ["Si", 0.25, 0.5, 0.1739], ["Si", 0.5, 0.25, 0.1739], ["Si", 0.75, 0.0, 0.1739], ["Si", 0.5, 0.75, 0.1739], ["Si", 0.75, 0.5, 0.1739], ["Si", 0.125, 0.125, 0.1304], ["Si", 0.375, 0.375, 0.1304], ["Si", 0.125, 0.625, 0.1304], ["Si", 0.375, 0.875, 0.1304], ["Si", 0.625, 0.125, 0.1304], ["Si", 0.875, 0.375, 0.1304], ["Si", 0.625, 0.625, 0.1304], ["Si", 0.875, 0.875, 0.1304], ["Si", 0.0036, 0.9976, 0.0852], ["Si", 0.2518, 0.2467, 0.0859], ["Si", 0.9966, 0.5016, 0.0869], ["Si", 0.2495, 0.7533, 0.086], ["Si", 0.5029, 0.9982, 0.0856], ["Si", 0.7492, 0.2517, 0.0886], ["Si", 0.5012, 0.5001, 0.0863], ["Si", 0.7523, 0.7481, 0.0846], ["Si", 0.1171, 0.3686, 0.0454], ["Si", 0.3808, 0.1264, 0.0408], ["Si", 0.128, 0.8752, 0.0382], ["Si", 0.3812, 0.6305, 0.0437], ["Si", 0.6285, 0.3755, 0.0434], ["Si", 0.8769, 0.1307, 0.0462], ["Si", 0.6281, 0.8712, 0.0404], ["Si", 0.8793, 0.6265, 0.0392], ["Si", 0.9779, 0.2662, 0.9982], ["Si", 0.2814, 0.9799, 0.9969], ["Si", 0.026, 0.7267, 0.9933], ["Si", 0.2333, 0.5113, 0.0098], ["Si", 0.5307, 0.2324, 0.9975], ["Si", 0.7387, 0.0246, 0.0034], ["Si", 0.487, 0.7654, 0.9945], ["Si", 0.7715, 0.4768, 0.9993], ["O", 0.0498, 0.5342, 0.8923], ["O", 0.5967, 0.9274, 0.7953], ["Mg", 0.2087, 0.0615, 0.7657], ["Mg", 0.9275, 0.8553, 0.5064], ["Mg", 0.2115, 0.2765, 0.6897], ["O", 0.7514, 0.2169, 0.4839], ["O", 0.9672, 0.7576, 0.6431], ["Er", 0.6571, 0.6159, 0.6312], ["O", 0.8995, 0.7395, 0.752], ["Mg", 0.4765, 0.1202, 0.6761], ["O", 0.3845, 0.8737, 0.984], ["O", 0.0143, 0.5277, 0.7149], ["O", 0.0325, 0.7641, 0.5417], ["Mg", 0.1777, 0.4719, 0.5911], ["O", 0.2995, 0.2167, 0.8924], ["Mg", 0.6498, 0.631, 0.9117], ["O", 0.8455, 0.2585, 0.702], ["O", 0.7629, 0.7535, 0.8889], ["Mg", 0.9154, 0.6606, 0.871], ["O", 0.4769, 0.4474, 0.7872], ["Er", 0.6993, 0.4212, 0.8134], ["O", 0.2574, 0.0387, 0.9501], ["Mg", 0.9417, 0.223, 0.7573], ["O", 0.6138, 0.0621, 0.6425], ["Mg", 0.2308, 0.2553, 0.8365], ["Mg", 0.9582, 0.3862, 0.6795], ["O", 0.8493, 0.5444, 0.8316], ["O", 0.8712, 0.3686, 0.9862], ["O", 0.0154, 0.2074, 0.9525], ["O", 0.7081, 0.5083, 0.9539], ["O", 0.0308, 0.1565, 0.5492], ["O", 0.0082, 0.5232, 0.5751], ["Mg", 0.4815, 0.263, 0.7712], ["O", 0.8145, 0.9959, 0.9608], ["O", 0.2494, 0.7348, 0.9024], ["O", 0.8833, 0.3558, 0.7905], ["O", 0.7657, 0.6873, 0.5713], ["Mg", 0.198, 0.1757, 0.5203], ["O", 0.5012, 0.7249, 0.738], ["Er", 0.6944, 0.7839, 0.7451], ["Mg", 0.9007, 0.6469, 0.6875], ["Mg", 0.9803, 0.0314, 0.8395], ["O", 0.1974, 0.7312, 0.4796], ["Mg", 0.1071, 0.836, 0.8983], ["O", 0.8686, 0.0487, 0.6403], ["Mg", 0.6747, 0.0747, 0.7648], ["Mg", 0.8878, 0.1203, 0.5106], ["Mg", 0.8654, 0.433, 0.5907], ["O", 0.6099, 0.478, 0.8745], ["Mg", 0.1858, 0.5589, 0.6931], ["O", 0.2763, 0.528, 0.6383], ["O", 0.2424, 0.5693, 0.5412], ["Mg", 0.4712, 0.0532, 0.8225], ["Mg", 0.4199, 0.778, 0.7924], ["Mg", 0.8794, 0.1213, 0.9186], ["O", 0.0202, 0.9895, 0.9001], ["O", 0.76, 0.9658, 0.7207], ["O", 0.3399, 0.1655, 0.7941], ["O", 0.8226, 0.4814, 0.651], ["O", 0.5594, 0.1992, 0.5596], ["Mg", 0.1325, 0.2115, 0.599], ["O", 0.0515, 0.7548, 0.8413], ["O", 0.5724, 0.931, 0.5678], ["Mg", 0.9185, 0.9537, 0.755], ["O", 0.2532, 0.3191, 0.5651], ["O", 0.4932, 0.7225, 0.8476], ["Mg", 0.3273, 0.6951, 0.6323], ["O", 0.0225, 0.9268, 0.7038], ["O", 0.5067, 0.2741, 0.9466], ["Mg", 0.5326, 0.9015, 0.6286], ["O", 0.8735, 0.3686, 0.4374], ["Mg", 0.7427, 0.1163, 0.6809], ["Mg", 0.8583, 0.8855, 0.6701], ["Mg", 0.3257, 0.4277, 0.5159], ["O", 0.1321, 0.1297, 0.4499], ["Mg", 0.4085, 0.0966, 0.9178], ["Mg", 0.8992, 0.5447, 0.7696], ["Mg", 0.2821, 0.9833, 0.6103], ["Mg", 0.4802, 0.0477, 0.5332], ["O", 0.284, 0.45, 0.9663], ["O", 0.6289, 0.1207, 0.9881], ["Er", 0.9779, 0.3765, 0.8545], ["O", 0.1201, 0.0423, 0.6267], ["O", 0.5823, 0.1899, 0.7225], ["Mg", 0.7799, 0.5813, 0.5163], ["Mg", 0.3621, 0.3642, 0.92], ["Mg", 0.7039, 0.8388, 0.5441], ["Mg", 0.9677, 0.0219, 0.5892], ["Mg", 0.2171, 0.7565, 0.543], ["Mg", 0.4161, 0.7996, 0.8996], ["O", 0.7758, 0.7713, 0.4864], ["Mg", 0.6488, 0.8792, 0.8578], ["O", 0.3064, 0.9024, 0.7632], ["O", 0.0698, 0.9681, 0.7901], ["O", 0.318, 0.0811, 0.559], ["O", 0.7383, 0.4336, 0.5489], ["O", 0.9556, 0.9932, 0.4722], ["Mg", 0.6702, 0.362, 0.9172], ["O", 0.604, 0.1963, 0.8121], ["Mg", 0.7529, 0.1498, 0.8415], ["O", 0.5246, 0.7223, 0.9464], ["O", 0.2364, 0.8153, 0.6007], ["O", 0.5617, 0.4745, 0.6772], ["O", 0.4964, 0.4358, 0.4887], ["Mg", 0.2888, 0.4671, 0.7749], ["Mg", 0.713, 0.3916, 0.6994], ["O", 0.3279, 0.5004, 0.8822], ["Er", 0.1879, 0.6065, 0.8464], ["O", 0.6432, 0.6057, 0.4574], ["Mg", 0.8595, 0.8826, 0.9168], ["Mg", 0.1385, 0.1315, 0.9128], ["O", 0.7914, 0.005, 0.8724], ["Mg", 0.6818, 0.0726, 0.5859], ["O", 0.135, 0.6172, 0.9876], ["O", 0.1629, 0.4148, 0.8156], ["Mg", 0.4664, 0.5435, 0.8473], ["O", 0.3701, 0.8787, 0.4502], ["O", 0.3886, 0.9617, 0.663], ["O", 0.8008, 0.2735, 0.8846], ["O", 0.4993, 0.727, 0.6314], ["Mg", 0.2015, 0.5735, 0.9292], ["O", 0.2917, 0.4204, 0.7163], ["Mg", 0.3977, 0.4192, 0.6643], ["Mg", 0.3984, 0.228, 0.588], ["O", 0.8501, 0.0929, 0.7898], ["O", 0.4782, 0.9714, 0.8799], ["Mg", 0.0758, 0.5942, 0.5185], ["O", 0.0848, 0.3158, 0.6451], ["O", 0.3639, 0.2435, 0.6506], ["O", 0.9459, 0.5509, 0.4814], ["O", 0.989, 0.7673, 0.945], ["Mg", 0.1181, 0.8455, 0.6556], ["Mg", 0.5338, 0.5479, 0.7356], ["Er", 0.1234, 0.7921, 0.7644], ["O", 0.2696, 0.6496, 0.7844], ["O", 0.7145, 0.5221, 0.7489], ["O", 0.5267, 0.0487, 0.4756], ["O", 0.272, 0.2923, 0.4782], ["Mg", 0.3722, 0.836, 0.709], ["O", 0.065, 0.1931, 0.8541], ["O", 0.2271, 0.7374, 0.6911], ["Mg", 0.6319, 0.3188, 0.5203], ["Mg", 0.9449, 0.6896, 0.5884], ["Mg", 0.0217, 0.0938, 0.677], ["O", 0.8269, 0.9815, 0.549], ["O", 0.7394, 0.7386, 0.6775], ["O", 0.1054, 0.1774, 0.727]]}, "structure_after_r2scan": {"lattice_angstrom": [[10.88, 0.0, 0.0], [0.0, 10.88, 0.0], [0.0, 0.0, 31.275]], "sites_fractional": [["Si", 0.0281, 0.0229, 0.4283], ["Si", 0.225, 0.2358, 0.4321], ["Si", 0.9547, 0.4871, 0.4336], ["Si", 0.2681, 0.7756, 0.4377], ["Si", 0.4721, 0.987, 0.4352], ["Si", 0.7744, 0.2531, 0.4332], ["Si", 0.5251, 0.5004, 0.4421], ["Si", 0.7196, 0.7244, 0.4383], ["Si", 0.1182, 0.3862, 0.3939], ["Si", 0.3695, 0.1267, 0.3905], ["Si", 0.1316, 0.8719, 0.3899], ["Si", 0.3791, 0.6207, 0.399], ["Si", 0.624, 0.3657, 0.3939], ["Si", 0.88, 0.1224, 0.3873], ["Si", 0.6178, 0.8741, 0.3954], ["Si", 0.8622, 0.6311, 0.39], ["Si", 0.0023, 0.2557, 0.347], ["Si", 0.2497, 0.0005, 0.3462], ["Si", 0.9986, 0.7503, 0.3481], ["Si", 0.2531, 0.5028, 0.3507], ["Si", 0.4983, 0.249, 0.3482], ["Si", 0.7474, 0.9939, 0.3488], ["Si", 0.4983, 0.7456, 0.3501], ["Si", 0.7439, 0.4959, 0.3479], ["Si", 0.125, 0.125, 0.3044], ["Si", 0.375, 0.375, 0.3044], ["Si", 0.125, 0.625, 0.3044], ["Si", 0.375, 0.875, 0.3044], ["Si", 0.625, 0.125, 0.3044], ["Si", 0.875, 0.375, 0.3044], ["Si", 0.625, 0.625, 0.3044], ["Si", 0.875, 0.875, 0.3044], ["Si", 0.0, 0.0, 0.2609], ["Si", 0.25, 0.25, 0.2609], ["Si", 0.0, 0.5, 0.2609], ["Si", 0.25, 0.75, 0.2609], ["Si", 0.5, 0.0, 0.2609], ["Si", 0.75, 0.25, 0.2609], ["Si", 0.5, 0.5, 0.2609], ["Si", 0.75, 0.75, 0.2609], ["Si", 0.125, 0.375, 0.2174], ["Si", 0.375, 0.125, 0.2174], ["Si", 0.125, 0.875, 0.2174], ["Si", 0.375, 0.625, 0.2174], ["Si", 0.625, 0.375, 0.2174], ["Si", 0.875, 0.125, 0.2174], ["Si", 0.625, 0.875, 0.2174], ["Si", 0.875, 0.625, 0.2174], ["Si", 0.0, 0.25, 0.1739], ["Si", 0.25, 0.0, 0.1739], ["Si", 0.0, 0.75, 0.1739], ["Si", 0.25, 0.5, 0.1739], ["Si", 0.5, 0.25, 0.1739], ["Si", 0.75, 0.0, 0.1739], ["Si", 0.5, 0.75, 0.1739], ["Si", 0.75, 0.5, 0.1739], ["Si", 0.125, 0.125, 0.1304], ["Si", 0.375, 0.375, 0.1304], ["Si", 0.125, 0.625, 0.1304], ["Si", 0.375, 0.875, 0.1304], ["Si", 0.625, 0.125, 0.1304], ["Si", 0.875, 0.375, 0.1304], ["Si", 0.625, 0.625, 0.1304], ["Si", 0.875, 0.875, 0.1304], ["Si", 0.0039, 0.9972, 0.0858], ["Si", 0.2522, 0.2464, 0.0862], ["Si", 0.9967, 0.501, 0.0872], ["Si", 0.2502, 0.7526, 0.0861], ["Si", 0.5028, 0.9984, 0.0857], ["Si", 0.7495, 0.2514, 0.0886], ["Si", 0.5011, 0.5, 0.0867], ["Si", 0.7523, 0.7482, 0.0852], ["Si", 0.1169, 0.3671, 0.0459], ["Si", 0.3802, 0.1265, 0.0406], ["Si", 0.1276, 0.8752, 0.0387], ["Si", 0.3815, 0.6293, 0.0437], ["Si", 0.628, 0.3762, 0.0437], ["Si", 0.8778, 0.1295, 0.0468], ["Si", 0.6285, 0.8712, 0.0408], ["Si", 0.8788, 0.6265, 0.0398], ["Si", 0.9771, 0.2655, 0.9991], ["Si", 0.2807, 0.9783, 0.9976], ["Si", 0.0266, 0.7259, 0.9948], ["Si", 0.2329, 0.5101, 0.0106], ["Si", 0.5325, 0.2316, 0.9983], ["Si", 0.7398, 0.0243, 0.0042], ["Si", 0.4869, 0.7655, 0.9954], ["Si", 0.7722, 0.4766, 0.0002], ["O", 0.0482, 0.5318, 0.8929], ["O", 0.599, 0.9327, 0.7966], ["Mg", 0.2082, 0.0587, 0.7666], ["Mg", 0.927, 0.8416, 0.5048], ["Mg", 0.204, 0.2737, 0.6916], ["O", 0.7497, 0.2029, 0.4817], ["O", 0.9587, 0.7614, 0.6436], ["Er", 0.6503, 0.6165, 0.638], ["O", 0.8983, 0.745, 0.7546], ["Mg", 0.4671, 0.1192, 0.6781], ["O", 0.3844, 0.8731, 0.9845], ["O", 0.9989, 0.5241, 0.7129], ["O", 0.0224, 0.7484, 0.5431], ["Mg", 0.1733, 0.4658, 0.5911], ["O", 0.2982, 0.2155, 0.8932], ["Mg", 0.6506, 0.6314, 0.9122], ["O", 0.8422, 0.2512, 0.7029], ["O", 0.7648, 0.7535, 0.8887], ["Mg", 0.9151, 0.6582, 0.8703], ["O", 0.4723, 0.4476, 0.789], ["Er", 0.6997, 0.4168, 0.8154], ["O", 0.2549, 0.0352, 0.9504], ["Mg", 0.9414, 0.2219, 0.7575], ["O", 0.6015, 0.0579, 0.6447], ["Mg", 0.2283, 0.2542, 0.8375], ["Mg", 0.9408, 0.3856, 0.6753], ["O", 0.8497, 0.5401, 0.832], ["O", 0.8709, 0.3678, 0.987], ["O", 0.0142, 0.2061, 0.9534], ["O", 0.7103, 0.5094, 0.9544], ["O", 0.0286, 0.1449, 0.5479], ["O", 0.9976, 0.5094, 0.5797], ["Mg", 0.4793, 0.266, 0.7726], ["O", 0.8143, 0.9944, 0.9612], ["O", 0.2498, 0.7315, 0.9028], ["O", 0.8811, 0.3485, 0.7931], ["O", 0.7552, 0.6691, 0.5749], ["Mg", 0.197, 0.1657, 0.5207], ["O", 0.5033, 0.7271, 0.7413], ["Er", 0.6912, 0.794, 0.7476], ["Mg", 0.9052, 0.6683, 0.694], ["Mg", 0.979, 0.0323, 0.8398], ["O", 0.1972, 0.7427, 0.4807], ["Mg", 0.1083, 0.8334, 0.8995], ["O", 0.8496, 0.0523, 0.6348], ["Mg", 0.6756, 0.081, 0.7653], ["Mg", 0.8844, 0.106, 0.5093], ["Mg", 0.8376, 0.4362, 0.5876], ["O", 0.6108, 0.4781, 0.875], ["Mg", 0.1735, 0.5568, 0.6941], ["O", 0.2639, 0.5244, 0.6395], ["O", 0.2309, 0.5603, 0.5405], ["Mg", 0.4736, 0.0557, 0.8241], ["Mg", 0.4169, 0.7768, 0.7946], ["Mg", 0.878, 0.1216, 0.9193], ["O", 0.0207, 0.9862, 0.8999], ["O", 0.7517, 0.9686, 0.7208], ["O", 0.3403, 0.1641, 0.7955], ["O", 0.7943, 0.4607, 0.6481], ["O", 0.5591, 0.1914, 0.5615], ["Mg", 0.123, 0.2059, 0.5986], ["O", 0.0554, 0.7505, 0.8411], ["O", 0.5743, 0.9217, 0.5705], ["Mg", 0.9182, 0.9558, 0.7541], ["O", 0.248, 0.312, 0.5666], ["O", 0.4955, 0.7233, 0.849], ["Mg", 0.3171, 0.692, 0.6342], ["O", 0.0053, 0.939, 0.7009], ["O", 0.5071, 0.2733, 0.9473], ["Mg", 0.5215, 0.8987, 0.6305], ["O", 0.8754, 0.3622, 0.4396], ["Mg", 0.7334, 0.1164, 0.6807], ["Mg", 0.848, 0.893, 0.6685], ["Mg", 0.3193, 0.422, 0.5148], ["O", 0.1298, 0.1232, 0.4491], ["Mg", 0.4067, 0.0963, 0.9194], ["Mg", 0.893, 0.5328, 0.7695], ["Mg", 0.2736, 0.9777, 0.6105], ["Mg", 0.482, 0.0391, 0.5355], ["O", 0.2824, 0.4484, 0.9669], ["O", 0.6325, 0.1223, 0.9884], ["Er", 0.9758, 0.3755, 0.8549], ["O", 0.1107, 0.0355, 0.6261], ["O", 0.5795, 0.1987, 0.7227], ["Mg", 0.7662, 0.5739, 0.5126], ["Mg", 0.3619, 0.3628, 0.9209], ["Mg", 0.7041, 0.8266, 0.5464], ["Mg", 0.964, 0.0119, 0.5877], ["Mg", 0.207, 0.7478, 0.5432], ["Mg", 0.4159, 0.7989, 0.9007], ["O", 0.7695, 0.7614, 0.4873], ["Mg", 0.6488, 0.8814, 0.8592], ["O", 0.3012, 0.8973, 0.7657], ["O", 0.0681, 0.9667, 0.7911], ["O", 0.3179, 0.074, 0.5604], ["O", 0.731, 0.4221, 0.5409], ["O", 0.9557, 0.9806, 0.4709], ["Mg", 0.6709, 0.3631, 0.9182], ["O", 0.6057, 0.201, 0.8127], ["Mg", 0.7554, 0.151, 0.8416], ["O", 0.526, 0.7227, 0.9473], ["O", 0.2298, 0.8096, 0.6009], ["O", 0.5506, 0.4779, 0.6807], ["O", 0.488, 0.4315, 0.487], ["Mg", 0.286, 0.4676, 0.7761], ["Mg", 0.6977, 0.3797, 0.7006], ["O", 0.3285, 0.4981, 0.8828], ["Er", 0.1874, 0.5992, 0.8484], ["O", 0.6371, 0.6018, 0.4565], ["Mg", 0.8615, 0.8818, 0.9175], ["Mg", 0.1367, 0.1299, 0.9137], ["O", 0.7909, 0.007, 0.8734], ["Mg", 0.6852, 0.0639, 0.5899], ["O", 0.1348, 0.6162, 0.9886], ["O", 0.1591, 0.4144, 0.8169], ["Mg", 0.4667, 0.5437, 0.8482], ["O", 0.3726, 0.88, 0.4499], ["O", 0.3764, 0.9601, 0.6651], ["O", 0.8006, 0.2759, 0.8848], ["O", 0.4896, 0.7247, 0.6377], ["Mg", 0.2, 0.5721, 0.9304], ["O", 0.2788, 0.4206, 0.7179], ["Mg", 0.3885, 0.4199, 0.6668], ["Mg", 0.3958, 0.2225, 0.5893], ["O", 0.8499, 0.0909, 0.7902], ["O", 0.478, 0.9725, 0.8812], ["Mg", 0.0603, 0.5785, 0.5227], ["O", 0.0703, 0.2908, 0.649], ["O", 0.3583, 0.2441, 0.6524], ["O", 0.9405, 0.5487, 0.481], ["O", 0.9902, 0.7664, 0.9462], ["Mg", 0.1092, 0.851, 0.6574], ["Mg", 0.5348, 0.5497, 0.7387], ["Er", 0.1198, 0.7892, 0.7715], ["O", 0.2677, 0.6483, 0.7876], ["O", 0.7107, 0.5089, 0.7515], ["O", 0.5215, 0.0523, 0.4772], ["O", 0.266, 0.2849, 0.479], ["Mg", 0.365, 0.8302, 0.7106], ["O", 0.0621, 0.1936, 0.8555], ["O", 0.2148, 0.7353, 0.6934], ["Mg", 0.6247, 0.3013, 0.517], ["Mg", 0.9356, 0.6803, 0.591], ["Mg", 0.0121, 0.1081, 0.675], ["O", 0.8283, 0.9654, 0.5479], ["O", 0.7368, 0.7381, 0.6819], ["O", 0.1048, 0.1725, 0.7298]]}, "definitions": "The barrier for holes is the channel's valence edge less the insulator's, and that for electrons is the insulator's conduction edge less the channel's. By our own rule, the glass's valence edge passes over one filled level for every 20 anions, which in oxides usually puts it 0.2 to 0.7 eV under the highest, and with nitrogen can put it further. Its conduction edge passes over up to as many empty levels that are spread over fewer than ten atoms.", "run_times": ["r²SCAN and HSE06 on the channel's crystal in our DFT code (8 atoms): 26 s on 16 vCPUs (Intel Xeon).", "melt, quench and vibrations of the glass with PET-MAD, 6 runs (127 atoms): 2,416 to 4,914 s each on 4 vCPUs (AMD EPYC).", "r²SCAN relaxation of the glass in our DFT code, 6 runs (127 atoms): 171 to 500 s each on 16 vCPUs (AMD EPYC, Intel Xeon).", "levels of the glass in our DFT code, once with HSE06 and twice with dielectric-dependent PBE0, 6 runs (127 atoms): 329 to 1,251 s each on 16 vCPUs (AMD EPYC, Intel Xeon).", "melt and quench of the insulator on the channel with PET-MAD, 10 runs (235 atoms): 672 to 1,534 s each on 16 vCPUs (AMD EPYC, Intel Xeon).", "r²SCAN relaxation of the stack in our DFT code, 10 runs (235 atoms): 161 to 289 s each on 16 vCPUs (AMD EPYC, Intel Xeon)."]}